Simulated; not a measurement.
{"formula": "AgTi2(PO4)3", "space_group": "R-3c", "property": "refractive index and optical absorption", "method": {"name": "r²SCAN by independent particles, moved to HSE06's gap, without excitons, local fields, phonons or spin–orbit coupling", "program": "dft", "known_error": "In our tests on 54 crystals with direct gaps over 1.2 eV, it missed the refractive index measured below the gap by 3% on average, while Abbe numbers were about a quarter too high, and absorption near the edge was often only half the measured."}, "notes": ["The onsets share the error of HSE06's gap. In our tests on 25 oxides of early transition metals to which it gave 2 to 4 eV, HSE06 missed the measured gap, mostly an edge of absorption, by 0.4 eV on average, and was usually too wide.", "Coordinates of k are in the reciprocal axes of the conventional cell.", "The remaining notes are on the crystal's structure and ground state.", "r²SCAN puts Cu's and Ag's filled d levels too high, so such a compound's gap is typically 0.8 to 1.5 eV too narrow, and can close."], "caution": "Some of these results are doubtful; see the notes after them.", "structure": {"cell": {"a": 8.536, "c": 22.074}, "sites": [["Ag", "6b", 0, 0, 0], ["Ti", "12c", 0, 0, 0.1455], ["P", "18e", 0.2859, 0, 0.25], ["O", "36f", 0.0269, 0.1981, 0.1935], ["O", "36f", 0.0285, 0.1935, 0.9098]], "relaxed_in": "r²SCAN", "starting_structure": "a calculated one from the Materials Cloud three-dimensional crystals database, as copied in the data set Massive Atomic Diversity"}, "values": {"refractive_index_at_long_wavelengths": 1.86, "electronic_permittivity": 3.44, "refractive_index_at_589_nm": 1.91, "refractive_index_at_589_nm_by_polarisation": {"across c": 1.89, "along c": 1.95}, "birefringence_at_long_wavelengths": 0.047, "birefringence_at_589_nm": 0.057, "abbe_number": 21, "onset_of_direct_absorption_at_1_per_μm_eV": 3.79, "onset_above_band_gap_eV": 0.06, "onset_of_direct_absorption_at_10_per_μm_eV": 4.04, "direct_absorption_at_589_nm_per_μm": 0, "efficiency_of_an_ideal_solar_cell_0.5_μm_thick_by_direct_absorption_percent": 0.3}, "ground_state": {"method": "r²SCAN", "program": "dft", "energy_above_hull_meV_per_atom": 0, "magnetic_order": "none"}, "notes_on_the_results": {"notes": ["Every transition is moved up by 1.40 eV, which makes the least direct gap 3.76 eV, as in HSE06. The band gap in HSE06 is 3.72 eV, and without phonons nothing is absorbed between the two.", "The transition across r²SCAN's least direct gap, at a point near k = (0.16, 0.06, 0.03), is weak: its Kane energy 2|p|²/m is 0.02 eV, as a mean over polarisations (0.02 across c and 0.00 along c). That is summed over the 2 transitions within about 0.03 eV of the lowest. The first transition at that point whose mean Kane energy is 1 eV or more lies 1.88 eV higher.", "The polarisations' onsets lie close together: their spread, from where one reaches 1 per μm to where all do, is 0.01 eV.", "Up to 11 eV, the mean ε₂, smoothed, has peaks of 0.96 at 4.1 eV, 4.3 at 5.6 eV, 1.9 at 7.4 eV and 2.4 at 9.0 eV.", "Spin–orbit coupling, which is left out, narrows the band gap by 0.07 eV, and may move the onsets by as much."]}, "run_times": {"this_property": ["HSE06 single point with band energies (36 atoms, 25 k-points, bands at 1 k-point): 53 s on 16 vCPUs (AMD EPYC).", "r²SCAN single point with independent-particle optics, 2 runs (36 atoms, 50 k-points): 28 s (1 k-point for the optics, 70 empty bands) and 9.5 min (122 empty bands) on 4 vCPUs (AMD EPYC).", "Together these used 54 vCPU-minutes."]}}